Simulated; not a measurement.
{"formula": "MnPdPt2", "space_group": "I4/mmm", "property": "magnetocrystalline anisotropy and orbital moments", "method": {"name": "r²SCAN with spin–orbit coupling, in the projected form, by second variation, summed by tetrahedra", "program": "dft", "known_error": "On 20 ferromagnetic metals in our tests, given their measured structures and orders, it had the measured easy direction for 16 and the anisotropy constant within a factor of two for 10, but another order can reverse its sign. r²SCAN has no unique form for spins that can tilt. On 60 random magnets with small cells, in the DFT code but with smearing, older PAW data and coarser k-meshes, the spin–orbit part in its multicollinear form, which we trust less, differed from the projected form's by a median of 21%, and had the other sign for 6. In the projected form, second variation came within 10% of self-consistent runs for 56 of the 58 of those that had both."}, "notes": ["With so heavy an element, second variation can be a third off a self-consistent result.", "The anisotropy is for 0 K, and includes the dipolar energy. We haven't tested the orbital moments against measurements.", "The remaining notes are on the crystal's structure and ground state.", "r²SCAN can give a metal moments that are too large, or that the real one lacks, and can choose the wrong order."], "caution": "The crystal's structure or ground state is in some doubt; see the notes after the results.", "structure": {"cell": {"a": 3.895, "c": 7.882}, "sites": [["Mn", "2a", 0, 0, 0], ["Pd", "2b", 0, 0, 0.5], ["Pt", "4d", 0, 0.5, 0.25]], "relaxed_in": "r²SCAN", "starting_structure": "a calculated one from the Alexandria database"}, "values": {"anisotropy_constant_MJ_per_m3": 9.3, "anisotropy_energy_meV_per_magnetic_atom": 3.5, "easy_axis": "c", "direction_is_clear_of_the_k_point_error": true, "orbital_moments_μB": {"spins along c": {"Mn": 0.03, "Pd": -0.016}, "spins along a": {"Mn": 0.039, "Pd": -0.002}}}, "ground_state": {"method": "r²SCAN", "program": "dft", "energy_above_hull_meV_per_atom": 33, "magnetic_order": "antiferromagnetic"}, "notes_on_the_results": {"notes": ["In the calculated order, spins are parallel out to 3.90 Å, and opposed in all of the Mn–Mn pairs at 4.81 Å and in none at 5.51 Å. The real crystal's pattern can be another.", "Spin–orbit coupling is added to the collinear state by second variation. In r²SCAN the spin moments within atomic spheres are Mn ±4.08, Pd ±0.17 μB.", "The easy axis is c. Spins at right angles to it, along a, cost 3.47 meV per magnetic atom more, so K = 9.30 MJ/m³, to within about 0.71 from the k-points and how they are summed.", "In meV per magnetic atom, the energy along a less that along c is made of +3.06 from spin–orbit coupling in second variation with smearing, +0.53 from removing the smearing and −0.11 from the dipolar fields between the atoms (without a sample's shape). Half the change in each element's spin–orbit energy is Mn −0.37, Pd −0.34, Pt +3.18. That splits what two elements cause together equally between them, and would add up to the first part if second order were exact.", "Orbital moments are means over a site's atoms, projected on orthogonalised (Löwdin) atomic orbitals, in second variation, and positive where parallel to the atom's spin.", "The dipolar part is summed over the spin density of the run without spin–orbit coupling. It leaves out each atom's field on itself, taking an atom to be all the points that lie nearest to it.", "In its projected form, r²SCAN sees the spin density only along the direction that is being tested, so a tilt of the spins away from that direction has no exchange field.", "The finest k-mesh has 11,664 points. The directions' energies are summed on it by tetrahedra, which have no smearing but converge more slowly with the k-mesh. The density, the spin and orbital moments and the elements' shares have a Gaussian smearing of 0.1 eV. The PAW data and the cutoff, of 627 eV, are the defaults of the DFT code.", "The remaining notes are on the crystal's structure and ground state.", "Another structure of this formula, one from Alexandria in space group P4/mmm, lies 33 meV per atom below the crystal."]}, "run_times": {"this_property": ["r²SCAN single point (8 atoms, 432 k-points, spin-polarised): 32 s on 4 vCPUs (Intel Xeon).", "NumPy and SciPy, dipolar sum over the spin density: 6 s on 4 vCPUs (Intel Xeon).", "r²SCAN single point with force-theorem magnetic anisotropy, continued from the converged state, 2 runs (8 atoms, 432 k-points, spin-polarised): 4.3 min (3,456-point k-mesh for the non-self-consistent bands) and 9.5 min (11,664-point k-mesh for the non-self-consistent bands) on 4 vCPUs (Intel Xeon).", "Together these used 58 vCPU-minutes."]}}